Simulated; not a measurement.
{"formula": "Ta12Cr", "space_group": "R-3m", "property": "relaxed structure and formation energy", "method": {"name": "r²SCAN", "program": "dft", "known_error": "On alloys and other crystals with few anions or none in our tests, it missed measured formation enthalpies by 0.05 eV per atom and volumes by 1.5% on average. Its competing phases and elements may have used any of our builds. Put on one zero, their energies agreed within 0.13 meV per atom in nine of ten, but about one magnetic run in fifty ended in another state."}, "notes": ["A learned potential took the relaxation's first steps, and DFT finished it. No distortion of lower symmetry was looked for, except any that an order of spins or orbitals brings, so the crystal may be unstable against one.", "The values with spin–orbit coupling rest on a further run, with no atom moved. All the others leave it out.", "The hull is built from a list of measured and predicted phases of these elements, in the same method. Most of those were relaxed by a learned potential and then loosely by DFT, which in a few left the potential's cell as it was.", "In our tests the cohesive energies of 22 transition metals missed by 0.4 eV per atom on average, and a compound carries its elements' errors in proportion.", "The states at the Fermi level are averaged over about 0.1 eV.", "A label such as Ta1 counts that element's sites, in the structure's order.", "The formation energy is relative to bcc Ta and antiferromagnetic bcc Cr.", "Our list of phases has no other structure of this formula, so none was compared.", "r²SCAN puts the magnetic metals Cr, Fe and Co too low in energy beside many of their compounds, so one that has been made can seem unstable, most of all where that element is among its competing phases. In our tests, the formation energies of CoSb, Co₂P, Zr₂Co, HfCo₂, FeGe, FeSi and Cr₃Si lay about 0.1 to 0.2 eV per atom above measured ones, but those of Pt's alloys with Cr or Fe (CrPt₃, FePt, FePt₃ and Fe₃Pt) lay about as far below."], "structure": {"cell": {"a": 5.425, "c": 27.686}, "sites": [["Ta", "6c", 0, 0, 0.1674], ["Ta", "6c", 0, 0, 0.3521], ["Ta", "6c", 0, 0, 0.4542], ["Ta", "18h", 0.1665, 0.8335, 0.7405], ["Cr", "3a", 0, 0, 0]], "relaxed_in": "r²SCAN", "before_relaxation": {"source": "a calculated one from the Open Quantum Materials Database", "space_group": "R-3m", "cell": {"a": 5.436, "c": 27.802}, "sites": [["Ta", "6c", 0, 0, 0.1676], ["Ta", "6c", 0, 0, 0.3517], ["Ta", "6c", 0, 0, 0.4541], ["Ta", "18h", 0.1665, 0.8335, 0.7407], ["Cr", "3a", 0, 0, 0]]}}, "values": {"formation_energy_eV_per_atom": 0.091, "energy_above_hull_meV_per_atom": 100, "cohesive_energy_eV_per_atom": 7.52, "band_gap_eV": 0.0, "states_at_fermi_level_per_eV_per_atom": 0.6, "unenhanced_sommerfeld_coefficient_mJ_per_K2_per_mol_of_atoms": 1.43, "density_g_per_cm3": 15.7, "volume_Å3_per_atom": 18.09, "magnetic_order": "none", "formation_energy_with_spin_orbit_eV_per_atom": 0.086, "band_gap_with_spin_orbit_eV": 0.0, "states_at_fermi_level_with_spin_orbit_per_eV_per_atom": 0.63, "dimensions_of_bonding": 3, "is_polar": false, "nearest_neighbours_Å": {"Ta–Ta": 2.54, "Ta–Cr": 2.58}, "neighbours": {"Ta1": "15 Ta at 2.99 to 3.39 Å", "Ta2": "13 Ta at 2.83 to 3.30 Å and 3 Cr at 3.17 Å", "Ta3": "14 Ta (8 at 2.54 to 3.01 and 6 at 3.37 to 3.39 Å)", "Ta4": "1 Cr at 2.58 Å and 11 Ta at 2.71 to 3.11 Å [icosahedron]", "Cr": "12 Ta (6 at 2.58 and 6 at 3.17 Å) [distorted icosahedron]"}, "lowest_mixture_of_other_formulas": [{"formula": "Ta", "space_group": "P-42_1m", "share_of_atoms": 0.923, "formation_energy_eV_per_atom": -0.01, "lies_below_the_elements_reference": true, "structure_is_from": "the Materials Project"}, {"formula": "Cr", "share_of_atoms": 0.077}], "energy_above_that_mixture_meV_per_atom": 100}, "notes_on_the_results": {"notes": ["No lower state came from starting with parallel or opposed spins."]}, "run_times": {"relaxation_and_ground_state": ["The learned potential PET-OMat, first guess at the structure, which DFT may not use (13 atoms): 8 s on 4 vCPUs (AMD EPYC).", "r²SCAN single point, 12 runs: from 7 s (13 atoms, 196 k-points, light settings) to 79 s (26 atoms, 100 k-points, spin-polarised, light settings) on 4 vCPUs, summing to 7.1 min.", "r²SCAN relaxation, 2 runs (13 atoms, 196 k-points): 2.2 min (spin-polarised, 7 steps) and 2.6 min (5 steps) on 4 vCPUs (Intel Xeon).", "r²SCAN relaxation, 2 runs (13 atoms): 4 s (400 k-points, 6 steps) and 5 s (196 k-points, spin-polarised, 7 steps) on one H100 GPU.", "r²SCAN single point, 2 runs (26 atoms, spin-polarised, light settings): 8.3 min (98 k-points) and 8.4 min (100 k-points) on 4 vCPUs (Intel Xeon Platinum 8488C).", "r²SCAN single point with band energies (13 atoms, 242 k-points, bands at 98 k-points): 19 s on 4 vCPUs (AMD EPYC 9R45).", "r²SCAN single point with density of states (13 atoms, 108 k-points, 864-point k-mesh for the density of states): 23 s on 4 vCPUs (Intel Xeon 6975P-C).", "r²SCAN+SOC single point with density of states (13 atoms, 108 k-points, 864-point k-mesh for the density of states): 3.4 min on 4 vCPUs (Intel Xeon Platinum 8259CL).", "Together these used 2.2 vCPU-hours and 8 s of an H100."]}}